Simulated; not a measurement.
{"formula": "Y4TeSe3", "space_group": "Pm-3m", "property": "relaxed structure and formation energy", "method": {"name": "r²SCAN+rVV10", "program": "dft"}, "notes": ["A learned potential took the relaxation's first steps, and DFT finished it. No distortion of lower symmetry was looked for, except any that an order of spins or orbitals brings, so the crystal may be unstable against one.", "The values with spin–orbit coupling rest on a further run, with no atom moved. All the others leave it out.", "The hull is built from a list of measured and predicted phases of these elements, in the same method. Most of those were relaxed by a learned potential and then loosely by DFT, which in a few left the potential's cell as it was.", "In our tests the cohesive energies of 22 transition metals missed by 0.4 eV per atom on average, and a compound carries its elements' errors in proportion.", "The states at the Fermi level are averaged over about 0.1 eV.", "A label such as Y1 counts that element's sites, in the structure's order.", "The formation energy is relative to hcp Y (ferromagnetic in r²SCAN+rVV10, unlike the real metal; the moments lower that metal by about 40 meV per Y atom), trigonal Te and trigonal Se."], "structure": {"cell": {"a": 5.853}, "sites": [["Y", "1a", 0, 0, 0], ["Y", "3c", 0, 0.5, 0.5], ["Te", "1b", 0.5, 0.5, 0.5], ["Se", "3d", 0.5, 0, 0]], "relaxed_in": "r²SCAN+rVV10", "before_relaxation": {"source": "a calculated one from the Alexandria database", "space_group": "Pm-3m", "cell": {"a": 5.894}, "sites": [["Y", "1a", 0, 0, 0], ["Y", "3c", 0, 0.5, 0.5], ["Te", "1b", 0.5, 0.5, 0.5], ["Se", "3d", 0.5, 0, 0]]}}, "values": {"formation_energy_eV_per_atom": -1.866, "energy_above_hull_meV_per_atom": 80, "cohesive_energy_eV_per_atom": 5.36, "band_gap_eV": 0.0, "states_at_fermi_level_per_eV_per_atom": 0.52, "unenhanced_sommerfeld_coefficient_mJ_per_K2_per_mol_of_atoms": 1.23, "density_g_per_cm3": 5.96, "volume_Å3_per_atom": 25.06, "magnetic_order": "none", "formation_energy_with_spin_orbit_eV_per_atom": -1.862, "band_gap_with_spin_orbit_eV": 0.0, "states_at_fermi_level_with_spin_orbit_per_eV_per_atom": 0.52, "dimensions_of_bonding": 3, "is_polar": false, "nearest_neighbours_Å": {"Y–Se": 2.93, "Y–Te": 2.93}, "neighbours": {"Y1": "6 Se at 2.93 Å [YSe₆ octahedron]", "Y2": "2 Te at 2.93 Å and 4 Se at 2.93 Å [YTe₂Se₄ octahedron]", "Te": "6 Y at 2.93 Å", "Se": "6 Y at 2.93 Å"}, "lowest_mixture_of_other_formulas": [{"formula": "YSe", "space_group": "Fm-3m", "share_of_atoms": 0.5, "formation_energy_eV_per_atom": -2.041, "structure_is_from": "the Materials Project"}, {"formula": "Y2TeSe", "space_group": "P6_3/mmc", "share_of_atoms": 0.5, "formation_energy_eV_per_atom": -1.85, "structure_is_by_analogy": true}], "energy_above_that_mixture_meV_per_atom": 80}, "notes_on_the_results": {"notes": ["Through its 6 Se, Y1 shares edges with 12 Y, and corners with 6 Y (Y–Se–Y 180°). Through its 2 Te and 4 Se, Y2 shares edges with 12 Y, and corners with 6 Y (Y–Te/Se–Y 180°).", "Another structure of this formula, one from Alexandria in space group P6_3/mmc, lies 74 meV per atom below the crystal. That structure has a formation energy of −1.940 eV per atom and 24.9 Å³ per atom, and is listed with 16 atoms in its primitive cell. On its own mesh of k-points, that structure's gap is zero in r²SCAN+rVV10.", "No lower state came from starting with parallel or opposed spins."], "on_the_method": {"known_error": "On compounds with a large volume per atom in our tests, it missed measured formation enthalpies by 0.06 eV per atom and volumes by 1.7% on average. Its competing phases and elements may have used any of our builds. Put on one zero, their energies agreed within 0.13 meV per atom in nine of ten, but about one magnetic run in fifty ended in another state."}}, "run_times": {"relaxation_and_ground_state": ["The learned potential PET-MAD, first guess at the structure, which DFT may not use (8 atoms): 12 s on 4 vCPUs (AMD EPYC).", "r²SCAN+rVV10 single point, 9 runs (8 atoms): from 4 s (54 k-points, spin-polarised) to 14 s (256 k-points, spin-polarised, light settings) on 4 vCPUs, summing to 81 s.", "r²SCAN+rVV10 single point, 2 runs (16 atoms, 128 k-points, spin-polarised, light settings): 19 to 21 s each on 16 vCPUs (Intel Xeon).", "r²SCAN+rVV10 relaxation (8 atoms, 256 k-points, 4 steps): 9 s on 4 vCPUs (AMD EPYC).", "r²SCAN+rVV10 single point with band energies (8 atoms, 256 k-points, bands at 72 k-points): 13 s on 4 vCPUs (AMD EPYC).", "r²SCAN+rVV10 single point with density of states (8 atoms, 5×5×5 k-mesh, 10×10×10 k-mesh for the density of states): 11 s on 4 vCPUs (AMD EPYC).", "r²SCAN+rVV10+SOC single point with density of states (8 atoms, 5×5×5 k-mesh, 10×10×10 k-mesh for the density of states): 7 s on 16 vCPUs (AMD EPYC).", "Together these used 21 vCPU-minutes."]}}